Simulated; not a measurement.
{"formula": "Na3AgO2", "space_group": "Ibam", "property": "point defect", "of": {"defect": "V on Na's site", "site": ["Na", "8g", 0, 0.2604, 0.25]}, "method": {"name": "HSE06 supercell at one k-point, with the atoms held where r²SCAN left them after a search in PBEsol, and corrected for its size", "program": "VASP 6.6.1, with our DFT code for the band gap and the permittivities, and pydefect 0.10.1 for the correction", "known_error": "Twelve levels of V to Ni in five semiconductors, none an oxide or halide, lay 0.2 eV too near the valence band on average and up to 0.75."}, "notes": ["Only the nearest neighbours are listed, so longer bonds may be left out.", "The remaining notes are on the crystal's structure and ground state.", "r²SCAN puts Cu's and Ag's filled d levels too high, so such a compound's gap is typically 0.8 to 1.5 eV too narrow, and can close."], "caution": "Some of these results are doubtful; see the notes after them.", "structure": {"cell": {"a": 5.432, "b": 10.843, "c": 5.882}, "sites": [["Na", "4a", 0, 0, 0.25], ["Na", "8g", 0, 0.2604, 0.25], ["Ag", "4d", 0.5, 0, 0], ["O", "8j", 0.2258, 0.1353, 0]], "relaxed_in": "r²SCAN", "starting_structure": "a measured one from the Crystallography Open Database"}, "values": {"host_band_gap_eV": 2.28, "stable_charges": [2, 0, -2], "further_charges_may_be_stable": true, "transition_levels": [{"charges": "+2/0", "above_valence_band_eV": 1.94, "below_conduction_band_eV": 0.34}, {"charges": "0/-2", "above_valence_band_eV": 2.25, "below_conduction_band_eV": 0.02}]}, "ground_state": {"method": "r²SCAN", "program": "our DFT code", "energy_above_hull_meV_per_atom": 0, "magnetic_order": "none"}, "notes_on_the_results": {"notes": ["Charges from +4 to −4 were calculated, in a supercell of 60 atoms whose images lie 10.2 Å apart. There, at one mean-value k-point, away from Γ, VASP relaxed 54 defect structures with PBEsol, and then, with r²SCAN, the best at each charge that the defect held. A relaxation stops, often at its first step in the second functional, once it is predicted to gain under 4 meV more in the first or 8 meV in the second, and that gain is counted. One that runs out of steps may have up to 50 meV left. The size correction (after Kumagai and Oba) uses a static permittivity of 6.8 to 7.1 by axis. Of two sites it is on the one that is lowest at a charge of +4, by 0.28 eV in PBEsol. Its other charges were started only there, and on another site its levels may differ.", "VASP then ran HSE06 on six of the defect's structures and on the perfect cell, with the atoms held. Those are the states that were stable in r²SCAN or might become so, with any other spin that lay lowest in PBEsol but that neither of the two could hold, and the hybrid hasn't tested any other charge. The valence-band top is the perfect cell's highest level, moved by r²SCAN's step from its k-point to the true top, and the gap of 2.3 eV is HSE06's by our DFT code.", "As the Fermi level rises through the gap, the defect's charge goes from +2 to 0, then −2. (+2/0) lies 1.94 eV above the valence-band top and 0.34 eV below the conduction-band bottom. It takes more than one electron at once (negative U), and there the charge +1 lies 0.21 eV higher. (0/−2) lies 2.25 eV above the valence-band top and 0.02 eV below the conduction-band bottom. It takes more than one electron at once, but there the charge −1 lies 0.03 eV higher, so near that a negative U isn't shown.", "Counting from the valence-band top, the study from r²SCAN's energies, in the same gap, has (+3/+2) at 0.24 eV; (+2/0) at 1.64 eV; (0/−1) at 2.04 eV; (−1/−2) at 2.16 eV.", "At a charge of +2, with two unpaired electrons and 98% of the atoms' spin on one V, it has 4 O at 1.95 Å and 3 Na at 2.86 Å, where Na had 4 O at 2.35 to 2.38 Å and 3 Na at 2.73 to 2.82 Å. At a charge of 0, with two unpaired electrons and 57% of the atoms' spin on one V, it has 4 O at 1.75 to 1.92 Å and 1 Na at 3.02 Å, where Na had 4 O at 2.35 to 2.38 Å and 3 Na at 2.73 to 2.82 Å (of which 2 Na are now 2.94 Å away), and lies 0.3 Å off the site, and 2 O atoms have moved 0.8 to 0.9 Å towards the defect's site. At a charge of −2, it has 3 O at 1.71 Å and 1 Na at 2.70 Å, where Na had 4 O at 2.35 to 2.38 Å and 3 Na at 2.73 to 2.82 Å (of which 2 Na are now 3.24 to 3.48 Å away and 1 O is now 3.18 Å away), and lies 1.0 Å off the site, and one O atom has moved 2.0 Å off its site.", "At a charge of +1, HSE06 leaves a force of 0.8 eV/Å, net of any in the perfect cell, on an atom of a localised state that misses being stable by 0.21 eV, so that state might gain up to some tenths of an eV by relaxing.", "Where V has a partly filled d or f shell, its levels are less sure, since its structures and spins come from semilocal functionals, and a hybrid too can misplace such a shell. That near the conduction-band bottom, and at so high a charge, (0/−2) may not lie in the gap at all, given the error of the correction for the cell's size.", "The remaining notes are on the crystal's structure and ground state.", "Learned potentials relaxed some other structures of this formula and put them higher, and DFT didn't calculate them, so one may still be lower."]}, "run_times": {"this_property": ["Our DFT code, r²SCAN single point (12 atoms, 72 k-points): 8 s on 4 vCPUs (AMD EPYC).", "Our DFT code, HSE06 single point with band energies (12 atoms, 75 k-points, bands at 1 k-point): 37 s on 16 vCPUs (AMD EPYC).", "Our DFT code, r²SCAN single point with band energies (12 atoms, 135 k-points, bands at 4 k-points): 12 s on 4 vCPUs (AMD EPYC).", "Our DFT code, r²SCAN DFPT Γ-point phonons, permittivity and Born charges with their ground state (12 atoms, 96 k-points, further k-points of its own for the field's response): 38 s on 16 vCPUs (AMD EPYC).", "pydefect, finite-size charge corrections, 63 runs: 2 to 3 s each on 4 vCPUs, summing to 2.2 min.", "Its runs, timed or not, include those on the perfect crystal, and the semilocal search for the defect's structures."]}}